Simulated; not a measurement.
{"formula": "Co2AlGe", "space_group": "P4/mmm", "property": "Bader charges", "method": {"name": "r²SCAN, with Bader's analysis of the density", "program": "our DFT code", "known_error": "In our tests on over 100 crystals, our DFT code's and VASP's mean charges of an element differed by 0.01 e in the median, and by about 0.3 e at most, in perchlorates, where our DFT code's match a calculation with all the electrons."}, "notes": ["A Bader charge is not an oxidation state: in a salt it's usually smaller, and in an alloy it also counts how the atoms share the space.", "Our own script averages the atoms' charges, and gives any maximum of the density on a bond between two like atoms of a non-metal or metalloid to those atoms.", "Electrons between the atoms, as in an electride, count as an atom's unless the density has a maximum there.", "The remaining notes are on the crystal's structure and ground state.", "r²SCAN puts the magnetic metals Cr, Fe and Co too low in energy beside many of their compounds, so one that has been made can seem unstable, most of all where that element is among its competing phases.", "r²SCAN can give a metal moments that are too large, or that the real one lacks, and can choose the wrong order."], "structure": {"cell": {"a": 2.869, "c": 5.647}, "sites": [["Co", "2g", 0, 0, 0.2586], ["Al", "1c", 0.5, 0.5, 0], ["Ge", "1d", 0.5, 0.5, 0.5]], "relaxed_in": "r²SCAN", "starting_structure": "a calculated one from the Alexandria database"}, "values": {"mean_charges_e": {"Co": -0.99, "Al": 1.96, "Ge": 0.03}, "mean_basin_volumes_Å3": {"Co": 14.2, "Al": 5.4, "Ge": 12.7}}, "ground_state": {"method": "r²SCAN", "program": "our DFT code", "energy_above_hull_meV_per_atom": 77, "magnetic_order": "ferromagnetic"}, "run_times": {"this_property": ["Our DFT code, r²SCAN single point with Bader charges (4 atoms, 4,536 k-points, spin-polarised): 75 s on 4 vCPUs (AMD EPYC)."]}}